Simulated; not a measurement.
{"formula": "SrAg2GaF8", "space_group": "P2/m", "property": "band gap", "method": {"name": "HSE06, without phonons or spin–orbit coupling", "program": "dft", "known_error": "We have no test on such magnets, and in our tests on 44 magnetic insulators of 3d metals HSE06 missed the measured gap by 0.7 eV on average."}, "notes": ["The least direct gap is taken within one spin.", "Coordinates of k are in the reciprocal axes of the conventional cell.", "The remaining notes are on the crystal's structure and ground state.", "r²SCAN can choose the wrong magnetic order, or give one to a crystal that really has none."], "caution": "The crystal's structure or ground state is in some doubt; see the notes after the results.", "structure": {"cell": {"a": 4.555, "b": 7.035, "c": 5.331, "beta": 96.16}, "sites": [["Ag", "2i", 0, 0.2618, 0], ["Sr", "1g", 0.5, 0, 0.5], ["Ga", "1h", 0.5, 0.5, 0.5], ["F", "2m", 0.0267, 0, 0.2409], ["F", "2n", 0.1365, 0.5, 0.2808], ["F", "4o", 0.3874, 0.2999, 0.7084]], "relaxed_in": "r²SCAN", "starting_structure": "a calculated one from the Alexandria database"}, "values": {"band_gap_eV": 0.81, "gap_type": "indirect", "valence_top_at": "zone-boundary point k = (0, 0.5, 0)", "conduction_bottom_at": "zone-boundary point k = (0, 0.5, 0.5)", "least_direct_gap_eV": 0.88, "least_direct_gap_at": "zone-boundary point k = (0, 0.5, 0)", "sizes_of_the_largest_moments_within_atomic_spheres_μB": {"Ag": 0.33, "F": 0.12}}, "ground_state": {"method": "r²SCAN", "program": "dft", "energy_above_hull_meV_per_atom": 64, "band_gap_eV": 0.34, "magnetic_order": "ferromagnetic", "kind_of_order_is_decided_in_this_method": false}, "notes_on_the_results": {"notes": ["Both edges belong to the minority spin.", "The remaining notes are on the crystal's structure and ground state.", "The magnetic order is undecided, since the lowest states are too close to rank with confidence.", "The gap depends on the order: in r²SCAN and on the same k-points, another state, with opposed spins and no net moment, has a gap that is 0.22 eV wider."]}, "run_times": {"this_property": ["HSE06 single point with band energies (12 atoms, 40 k-points, bands at 5 k-points, spin-polarised): 25 s on 16 vCPUs (AMD EPYC).", "PBEsol+U single point, 2 runs (12 atoms, 20 k-points, spin-polarised): 8 s each on 4 vCPUs (AMD EPYC).", "PBEsol+U search for the lowest filling of the orbitals (12 atoms, 20 k-points, spin-polarised, light settings): 7 s on 4 vCPUs (AMD EPYC).", "HSE06 single point with band energies (12 atoms, 40 k-points, bands at 5 k-points, spin-polarised): 3.4 min on 16 vCPUs (AMD EPYC).", "Together these used 63 vCPU-minutes."]}}